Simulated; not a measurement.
{"formula": "CaNbGe", "space_group": "P4/nmm", "property": "relaxed structure and formation energy", "method": {"name": "r²SCAN", "program": "dft", "known_error": "On alloys and other crystals with few anions or none in our tests, it missed measured formation enthalpies by 0.05 eV per atom and volumes by 1.5% on average. Its competing phases and elements may have used any of our builds. Put on one zero, their energies agreed within 0.13 meV per atom in nine of ten, but about one magnetic run in fifty ended in another state."}, "notes": ["A learned potential took the relaxation's first steps, and DFT finished it. No distortion of lower symmetry was looked for, except any that an order of spins or orbitals brings, so the crystal may be unstable against one.", "The hull is built from a list of measured and predicted phases of these elements, in the same method. Most of those were relaxed by a learned potential and then loosely by DFT, which in a few left the potential's cell as it was.", "In our tests the cohesive energies of 22 transition metals missed by 0.4 eV per atom on average, and a compound carries its elements' errors in proportion.", "The states at the Fermi level are averaged over about 0.1 eV.", "The formation energy is relative to fcc Ca, bcc Nb and diamond Ge.", "Our list of phases has no other structure of this formula, so none was compared."], "structure": {"origin_choice": 2, "cell": {"a": 4.068, "c": 8.001}, "sites": [["Ca", "2c", 0.25, 0.25, 0.3442], ["Nb", "2a", 0.75, 0.25, 0], ["Ge", "2c", 0.25, 0.25, 0.7655]], "relaxed_in": "r²SCAN", "before_relaxation": {"source": "a calculated one from the Alexandria database", "space_group": "P4/nmm", "origin_choice": 2, "cell": {"a": 4.084, "c": 8.033}, "sites": [["Ca", "2c", 0.25, 0.25, 0.3446], ["Nb", "2a", 0.75, 0.25, 0], ["Ge", "2c", 0.25, 0.25, 0.7645]]}}, "values": {"formation_energy_eV_per_atom": -0.547, "energy_above_hull_meV_per_atom": 70, "cohesive_energy_eV_per_atom": 4.68, "band_gap_eV": 0.0, "states_at_fermi_level_per_eV_per_atom": 0.53, "unenhanced_sommerfeld_coefficient_mJ_per_K2_per_mol_of_atoms": 1.24, "density_g_per_cm3": 5.16, "volume_Å3_per_atom": 22.07, "magnetic_order": "none", "list_of_orders": [{"order": "parallel spins", "energy_meV_per_magnetic_atom": -3.4}, {"order": "no moments", "energy_meV_per_magnetic_atom": 0}], "dimensions_of_bonding": 3, "is_polar": false, "nearest_neighbours_Å": {"Nb–Ge": 2.77, "Ca–Ge": 3.01}, "neighbours": {"Ca": "5 Ge (4 at 3.01 and 1 at 3.37 Å), 4 Nb at 3.42 Å and 4 Ca at 3.81 Å", "Nb": "4 Ge at 2.77 Å, 4 Nb at 2.88 Å and 4 Ca at 3.42 Å", "Ge": "4 Nb at 2.77 Å and 5 Ca (4 at 3.01 and 1 at 3.37 Å)"}, "lowest_mixture_of_other_formulas": [{"formula": "Ca2Ge", "space_group": "Pnma", "share_of_atoms": 0.5, "formation_energy_eV_per_atom": -0.723, "structure_is_from": "the Materials Project"}, {"formula": "Nb2Ge", "space_group": "Pnma", "share_of_atoms": 0.5, "formation_energy_eV_per_atom": -0.511, "structure_is_from": "Alexandria"}], "energy_above_that_mixture_meV_per_atom": 70}, "notes_on_the_results": {"notes": ["This is the lowest state found from eight collinear starts. The list's distances and energies, per Nb, are from rougher runs with fewer k-points, on the structure relaxed from parallel spins. With the full k-points, and relaxed only where that promised a gain, the lowest of them loses its moments."]}, "run_times": {"relaxation_and_ground_state": ["The learned potential PET-MAD, first guess at the structure, which DFT may not use (6 atoms): 17 s on 4 vCPUs (AMD EPYC).", "r²SCAN single point, 15 runs: from 6 s (6 atoms, 216 k-points, light settings) to 23 s (6 atoms, 648 k-points, spin-polarised) on 4 vCPUs (AMD EPYC), summing to 3.1 min.", "r²SCAN single point (12 atoms, 108 k-points, spin-polarised, light settings): 8 s on 16 vCPUs (AMD EPYC).", "r²SCAN relaxation (6 atoms, 294 k-points, 6 steps): 17 s on 4 vCPUs (AMD EPYC).", "r²SCAN single point with band energies (6 atoms, 384 k-points, bands at 160 k-points): 15 s on 4 vCPUs (AMD EPYC).", "Together these used 18 vCPU-minutes."]}}